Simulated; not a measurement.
{"formula": "C32H28F6N8O4Zn", "space_group": "P-1", "property": "relaxed structure and formation energy", "method": {"name": "r²SCAN+rVV10", "program": "dft", "known_error": "On molecular and organic crystals with hydrogen in our tests, none with a Hubbard U, it put 14 formation energies 0.1 eV per atom below their measured enthalpies, and made volumes 5% too small, on average. Its competing phases and elements may have used any of our builds. Put on one zero, their energies agreed within 0.13 meV per atom in nine of ten, but about one magnetic run in fifty ended in another state."}, "notes": ["The hull is built from a list of measured and predicted phases of these elements, in the same method. Most of those were relaxed by a learned potential and then loosely by DFT, which in a few left the potential's cell as it was.", "The formation energy leaves out zero-point energy, which matters with so much hydrogen.", "An organic compound can lie far above the hull and still keep, since its bonds change only over high barriers.", "The groups are judged by their atoms' distances, and leave out bonds to metals.", "A label such as C1 counts that element's sites, in the structure's order.", "The formation energy is relative to hcp Zn, graphite, O₂ molecules, N₂ molecules, H₂ molecules and F₂ molecules.", "Our list of phases has no other structure of this formula, so none was compared.", "The gap in r²SCAN+rVV10 is typically 20 to 30% too narrow, by our tests."], "structure": {"cell": {"a": 8.549, "b": 9.189, "c": 11.257, "alpha": 83.12, "beta": 69.02, "gamma": 68.01}, "sites": [["Zn", "1a", 0, 0, 0], ["C", "2i", 0.0108, 0.3094, 0.3957], ["C", "2i", 0.018, 0.184, 0.2063], ["C", "2i", 0.0958, 0.6302, 0.0623], ["C", "2i", 0.1036, 0.9067, 0.608], ["C", "2i", 0.1063, 0.9844, 0.703], ["C", "2i", 0.1611, 0.5715, 0.5238], ["C", "2i", 0.2204, 0.5133, 0.103], ["C", "2i", 0.2278, 0.5923, 0.3933], ["C", "2i", 0.2574, 0.4424, 0.58], ["C", "2i", 0.2694, 0.7339, 0.0894], ["C", "2i", 0.3583, 0.0917, 0.8795], ["C", "2i", 0.3898, 0.4853, 0.3182], ["C", "2i", 0.4188, 0.3354, 0.5053], ["C", "2i", 0.4676, 0.5081, 0.1774], ["C", "2i", 0.4843, 0.3565, 0.3749], ["C", "2i", 0.4674, 0.9915, 0.2329], ["O", "2i", 0.2606, 0.0107, 0.9149], ["O", "2i", 0.3383, 0.2202, 0.9177], ["N", "2i", 0.0232, 0.8004, 0.6673], ["N", "2i", 0.0306, 0.9262, 0.8184], ["N", "2i", 0.1283, 0.7673, 0.0537], ["N", "2i", 0.3292, 0.5814, 0.12], ["H", "2i", -0.0159, 0.6263, 0.0408], ["H", "2i", 0.0897, 0.3663, 0.3213], ["H", "2i", 0.0926, 0.2423, 0.4532], ["H", "2i", 0.0885, 0.2484, 0.1352], ["H", "2i", 0.1535, 0.914, 0.5058], ["H", "2i", 0.1597, 0.0755, 0.6963], ["H", "2i", 0.1518, 0.6929, 0.35], ["H", "2i", 0.2058, 0.4259, 0.682], ["H", "2i", 0.2498, 0.3889, 0.1131], ["H", "2i", 0.3329, 0.814, 0.0929], ["H", "2i", 0.3913, 0.7288, 0.6836], ["H", "2i", 0.444, 0.6053, 0.8694], ["H", "2i", 0.4936, 0.2346, 0.5482], ["H", "2i", 0.4539, 0.4159, 0.8416], ["F", "2i", 0.3475, 0.9185, 0.2678], ["F", "2i", 0.3829, 0.1398, 0.2031], ["F", "2i", 0.4954, 0.999, 0.662]], "relaxed_in": "r²SCAN+rVV10", "before_relaxation": {"source": "a measured one from the Crystallography Open Database", "space_group": "P-1", "cell": {"a": 8.802, "b": 9.278, "c": 11.367, "alpha": 82.43, "beta": 68.03, "gamma": 67.64}, "sites": [["Zn", "1a", 0, 0, 0], ["C", "2i", 0.0112, 0.3049, 0.3938], ["C", "2i", 0.0195, 0.1817, 0.2052], ["C", "2i", 0.1045, 0.6309, 0.0612], ["C", "2i", 0.1073, 0.9045, 0.6088], ["C", "2i", 0.111, 0.979, 0.7026], ["C", "2i", 0.1578, 0.5757, 0.5252], ["C", "2i", 0.2245, 0.517, 0.1029], ["C", "2i", 0.2245, 0.5969, 0.3952], ["C", "2i", 0.2511, 0.4466, 0.5804], ["C", "2i", 0.2674, 0.7371, 0.0895], ["C", "2i", 0.3468, 0.0986, 0.8804], ["C", "2i", 0.3839, 0.4905, 0.3196], ["C", "2i", 0.4092, 0.3403, 0.5055], ["C", "2i", 0.4623, 0.5144, 0.1787], ["C", "2i", 0.4753, 0.3621, 0.3753], ["C", "2i", 0.4768, 0.9838, 0.2273], ["O", "2i", 0.2514, 0.0191, 0.9113], ["O", "2i", 0.324, 0.2247, 0.9197], ["N", "2i", 0.023, 0.8025, 0.6689], ["N", "2i", 0.032, 0.9238, 0.8192], ["N", "2i", 0.1325, 0.7693, 0.0525], ["N", "2i", 0.3276, 0.5861, 0.1211], ["H", "2i", 0.012, 0.628, 0.0373], ["H", "2i", 0.078, 0.355, 0.3282], ["H", "2i", 0.08, 0.244, 0.4465], ["H", "2i", 0.082, 0.234, 0.1448], ["H", "2i", 0.155, 0.91, 0.5183], ["H", "2i", 0.158, 0.057, 0.6965], ["H", "2i", 0.162, 0.684, 0.3578], ["H", "2i", 0.208, 0.429, 0.669], ["H", "2i", 0.25, 0.412, 0.112], ["H", "2i", 0.315, 0.807, 0.0943], ["H", "2i", 0.417, 0.711, 0.677], ["H", "2i", 0.457, 0.587, 0.8607], ["H", "2i", 0.467, 0.256, 0.541], ["H", "2i", 0.476, 0.42, 0.8376], ["F", "2i", 0.365, 0.907, 0.2627], ["F", "2i", 0.3923, 0.1271, 0.1941], ["F", "2i", 0.498, 0.9983, 0.667]]}}, "values": {"formation_energy_eV_per_atom": -0.32, "energy_above_hull_meV_per_atom": 280, "cohesive_energy_eV_per_atom": 4.99, "band_gap_eV": 4.39, "gap_is_direct": false, "least_direct_gap_eV": 4.4, "density_g_per_cm3": 1.67, "volume_Å3_per_atom": 9.69, "magnetic_order": "none", "covalent_groups_of_non_metals_per_formula_unit": {"C14H14N4": 2, "C2F3O2": 2}, "dimensions_of_bonding": 1, "is_polar": false, "nearest_neighbours_Å": {"C–H": 1.08, "C–O": 1.24, "C–N": 1.32, "C–F": 1.35, "C–C": 1.37, "Zn–O": 2.12}, "neighbours": {"Zn": "2 O at 2.12 Å and 4 N at 2.13 Å [ZnO₂N₄ octahedron, angles 87 to 93°]", "C1 and C14": "2 H at 1.09 Å (108° apart), 1 N at 1.46 Å and 1 C at 1.50 to 1.51 Å (N–C–C 112°)", "C2 and C10": "1 H at 1.08 Å and 2 N at 1.32 to 1.35 Å (N–C–N 111°)", "C3, C4, C5 and C7": "1 H at 1.08 Å, 1 C at 1.37 Å and 1 N at 1.37 to 1.38 Å (C–C–N 106 to 109°)", "C6 and C12": "3 C at 1.39 to 1.51 Å", "C8, C9, C13 and C15": "1 H at 1.08 to 1.09 Å and 2 C at 1.39 to 1.40 Å (C–C–C 120 to 121°)", "C11": "2 O at 1.24 and 1.25 Å (131° apart) and 1 C at 1.56 Å", "C16": "3 F at 1.35 Å and 1 C at 1.56 Å", "O1": "1 C at 1.25 Å and 1 Zn at 2.12 Å (C–O–Zn 149°)", "O2": "1 C at 1.24 Å", "N1 and N4": "3 C at 1.35 to 1.46 Å", "N2 and N3": "2 C at 1.32 to 1.37 Å (106° apart) and 1 Zn at 2.13 Å", "H1, H2, H3, H4, H5, H6, H7, H8, H9, H10, H11, H12, H13 and H14": "1 C at 1.08 to 1.09 Å", "F1, F2 and F3": "1 C at 1.35 Å"}, "lowest_mixture_of_other_formulas": [{"formula": "NH4F", "space_group": "P-43m", "share_of_atoms": 0.456, "formation_energy_eV_per_atom": -0.962, "structure_is_from": "our own calculations"}, {"formula": "C", "share_of_atoms": 0.38}, {"formula": "NH4CH2O2N", "space_group": "Ibam", "share_of_atoms": 0.07, "formation_energy_eV_per_atom": -0.731, "structure_is_from": "the Materials Project"}, {"formula": "ZnCO3", "space_group": "R-3c", "share_of_atoms": 0.063, "formation_energy_eV_per_atom": -1.623, "structure_is_from": "the Materials Project"}, {"formula": "C3H6N6", "space_group": "P2_1/c", "share_of_atoms": 0.032, "formation_energy_eV_per_atom": -0.23}], "energy_above_that_mixture_meV_per_atom": 280}, "measured": ["Measured at 296 K: a = 8.802 Å, b = 9.278 Å, c = 11.367 Å, α = 82.43°, β = 68.03° and γ = 67.64° (Nakatake et al., Green Chem., 2016; COD 1540034). The relaxed volume is 3.8% smaller. In the measured cell, the relaxed fractional coordinates put every atom but H within 0.15 Å of its measured place, and every H within 0.28 Å. A measured place of H is often rough, above all where it was found with X-rays, which hardly see H and put it too near the atom that it is bonded to."], "notes_on_the_results": {"notes": ["DFT reaches this structure both by itself and after a learned potential has taken the relaxation's first steps. No distortion of lower symmetry was looked for, except any that an order of spins or orbitals brings, so the crystal may be unstable against one.", "The strongest bonds, judged by their lengths, form chains, and the shortest contact between those is H–H at 2.15 Å. Between atoms other than H it is C–F at 2.98 Å.", "The NH₄F in the mixture lies 11 meV per atom below a measured form, which is in space group P6_3mc (COD 2107259).", "No moments survive from a start with parallel spins.", "The band gap is indirect, from the zone-boundary point k = (0.5, 0.5, 0) to the zone-boundary point k = (0.5, 0, 0.5). The least direct gap lies at the zone-boundary point k = (0.5, 0, 0.5). Here k is in the reciprocal axes of the conventional cell."]}, "run_times": {"relaxation_and_ground_state": ["The learned potential PET-MAD, first guess at the structure, which DFT may not use (79 atoms): 57 s on 4 vCPUs (AMD EPYC).", "r²SCAN+rVV10 single point, 2 runs (79 atoms, spin-polarised): 18 s (12 k-points) and 22 s (18 k-points) on 16 vCPUs (AMD EPYC).", "r²SCAN+rVV10 relaxation, 4 runs (79 atoms): from 25 s (12 k-points, 8 steps) to 57 s (12 k-points, 15 steps) on 16 vCPUs (AMD EPYC), summing to 2.5 min.", "r²SCAN+rVV10 single point with band energies, 3 runs (79 atoms, 18 k-points): from 18 s (bands at 15 k-points) to 54 s (bands at 96 k-points) on 16 vCPUs (AMD EPYC), summing to 99 s.", "Together these used 81 vCPU-minutes."]}}